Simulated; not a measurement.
{"formula": "BiScO3", "space_group": "R3m", "property": "elastic stiffness", "method": {"name": "r²SCAN, from the stresses under strains of about 1% with the atoms relaxed, at 0 K", "program": "dft", "known_error": "In our tests of r²SCAN on semiconductors and insulators without moments, the bulk modulus was typically 6% from the measured one (167 crystals), and the shear modulus 4%, mostly too high (57)."}, "notes": ["The constants are the independent ones, in Voigt's notation, with x along a and y in the plane of a and b.", "The first three moduli are a polycrystal's, as Hill's means of Reuss's and Voigt's bounds, and they give the sound speeds and the Debye temperature. The hydrostatic bulk modulus is a single crystal's, in the limit of zero pressure. The minimum conductivity is Cahill's estimate of what vibrations alone would carry in the same solid fully disordered, at high temperature, and isn't the crystal's.", "An elastically stable crystal can still have unstable vibrations.", "The values leave out spin–orbit coupling.", "The remaining notes are on the crystal's structure and ground state.", "With spin–orbit coupling a gap in r²SCAN is usually too narrow, so it needn't be nearer the real one than the gap without."], "values": {"bulk_modulus_GPa": 90.6, "shear_modulus_GPa": 41.6, "young_modulus_GPa": 108, "poisson_ratio": 0.3, "elastically_stable": true, "elastic_constants_GPa": {"C11": 187, "C12": 82.7, "C13": 41.6, "C33": 133, "C44": 28.4, "C14": -6.8}, "density_g_per_cm3": 6.83, "hydrostatic_bulk_modulus_GPa": 87.8, "bulk_modulus_bounds_GPa": [87.8, 93.3], "shear_modulus_bounds_GPa": [38.6, 44.6], "universal_anisotropy_index": 0.84, "bulk_over_shear_modulus": 2.18, "young_moduli_along_x_y_z_GPa": [143, 143, 120], "linear_compressibilities_along_x_y_z_per_TPa": [2.82, 2.82, 5.75], "longitudinal_sound_speed_km_per_s": 4.62, "transverse_sound_speed_km_per_s": 2.47, "mean_sound_speed_km_per_s": 2.76, "debye_temperature_K": 335, "minimum_lattice_thermal_conductivity_W_per_m_K": 0.89}, "structure": {"cell": {"a": 5.847, "c": 7.436}, "sites": [["Bi", "3a", 0, 0, 0], ["Sc", "3a", 0, 0, 0.4091], ["O", "9b", 0.1545, 0.8455, 0.198]], "relaxed_in": "r²SCAN", "starting_structure": "a calculated one from the Open Quantum Materials Database"}, "ground_state": {"method": "r²SCAN", "program": "dft", "energy_above_hull_meV_per_atom": 47, "magnetic_order": "none"}, "notes_on_the_results": {"notes": ["The remaining notes are on the crystal's structure and ground state.", "Another structure of this formula, one from the Materials Project in space group C2/c, lies 22 meV per atom below the crystal.", "Without spin–orbit coupling, a wide gap in r²SCAN of an oxide of Bi is typically within about 10% of the measured edge of absorption."]}, "run_times": {"this_property": ["r²SCAN relaxation in a fixed cell for the elastic constants, 5 runs (5 atoms, 256 k-points): from 8 s (1 step) to 19 s (4 steps) on 4 vCPUs (AMD EPYC), summing to 77 s."]}}